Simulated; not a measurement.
{"guest": "As", "face": "Ru(10-10)", "about": "As in place of Ru, from the face inwards. That bears on whether it gathers at the face of a growing film of Ru, or is buried in it.", "method": "Plane-wave PAW DFT in VASP 6.6.1, with its usual datasets at 450 eV. rev-vdW-DF2 made the structures, from the proposals of the learned potential PET-MAD. RPBE, BEEF-vdW and r²SCAN+rVV10 are single points on those, with all lengths scaled to each one's own lattice. The face is an ideal one, in a small cell with no other defect, and energies are electronic unless they say otherwise. The slab is Ru60, 10.0 Å thick with its lowest 18 atoms held, in a cell of 0.69 nm² by 23.7 Å. Its k-mesh is 3×3 for structures and 4×4 shifted for energies, which are extrapolated from a Gaussian smearing of 0.2 eV, and have a dipole correction. The slab's runs have no spin, and each state was tested for a magnet from one start in rev-vdW-DF2. Against rev-vdW-DF2's, lengths are +0.9% in RPBE, +0.8% in BEEF-vdW, -0.3% in r²SCAN+rVV10. The guest is counted from AsH3 less 3/2 H2, in the gas, and the atom that it replaces from solid Ru.", "search": "One Ru atom was replaced in each of 4 of its planes. At each site, PET-MAD relaxed 32 starts up to 1.5 Å off the site, and DFT the lowest one or two that stayed within 2.4 Å of it and left the other atoms on theirs. Any structure in which whole planes of the film had slid was set aside, even if lower, since these values are for the unfaulted film. The guest may be lower between the atoms, on top of the face, or where a neighbour has filled the site, none of which is sought here, and nor is any barrier.", "known_errors": ["Our check against measurements, mostly quoted ones, had only lone atoms in pure metals, with no halogen and only two on a lattice site. It added the interstitials' zero-point energies. For the deepest H's energy against the enthalpy of solution in the bulk, in 14 cases (H), rev-vdW-DF2 was off by a mean 0.11 eV (24% of their mean size), and by 21% in the changes between them, which met our mark. The first figure is 42% in RPBE, 52% in BEEF-vdW and 23% in r²SCAN+rVV10. For the face's state against the deepest, beside the enthalpy of segregation, in 15 cases (C, S, Si and H), rev-vdW-DF2 was off by a mean 0.29 eV (23% of their mean size), and by 56% in the changes between them, which missed our mark. The first figure is 25% in RPBE, 25% in BEEF-vdW and 30% in r²SCAN+rVV10. Those on a lattice site were off by 0.70 eV (50%) and 0.75 eV (79%), against measurements that we had marked beforehand as weak.", "In random samples, the differences between a case's states and tops moved by a mean 0.01 eV (1% of their mean size) and at most 0.10 eV, in 174 cases, with two more k-points each way in rev-vdW-DF2. Lone atoms' formation energies then moved by a mean 0.01 eV (1% of their mean size) and at most 0.14 eV, in 171 cases. The Bader charges' grid wasn't tested.", "Our DFT code, a second code with its own datasets, differed on the energies between states and tops by a mean 0.02 eV (1% of their mean size) and at most 0.14 eV, in 122 cases, and in r²SCAN+rVV10 by a mean 0.02 eV (1% of their mean size) and at most 0.15 eV, in 122 cases. It didn't repeat the formation energies.", "On lattice sites, a larger slab moved those differences in rev-vdW-DF2 by a mean 0.11 eV (13% of their mean size) and at most 0.53 eV, in 18 cases, and the formation energies by a mean 0.09 eV (5% of their mean size) and at most 0.59 eV, in 20 cases.", "Between the atoms, a larger slab moved those differences in rev-vdW-DF2 by a mean 0.08 eV (4% of their mean size) and at most 0.37 eV, in 9 cases, and the formation energies by a mean 0.05 eV (4% of their mean size) and at most 0.20 eV, in 9 cases.", "With three times the starts, on the same potential, 1 of 119 states and 1 of 15 tops were new or over 0.05 eV lower."], "sites": [{"site_under_the_outermost_atoms_Å": 0.0, "the_guest_lies": "in the site", "formation_energy_eV": {"rev-vdW-DF2": -2.62, "RPBE": -2.05, "BEEF-vdW": -2.44, "r²SCAN+rVV10": -2.62, "range": "0.57 eV, 23% of their mean size", "signs": "agree"}, "energy_over_that_at_4.6_Å_eV": {"rev-vdW-DF2": -2.71, "RPBE": -2.57, "BEEF-vdW": -2.55, "r²SCAN+rVV10": -2.86, "range": "0.31 eV, 12% of their mean size", "signs": "agree"}, "in_rev-vdW-DF2": {"move_off_the_site_Å": 0.04, "height_over_the_clean_face's_outermost_atoms_Å": 0.04, "nearest_neighbours_Å": {"Ru": [2.63, 2.63, 2.63, 2.63, 2.68, 2.68, 2.8, 2.8]}, "bader_charge_e": -0.15, "largest_move_of_a_film_atom_Å": 0.1, "it_and_its_neighbours_Å": "As 0.00 0.00 0.04; Ru 1.34 -2.14 -0.68; Ru -1.34 2.14 -0.68; Ru -1.34 -2.14 -0.68; Ru 1.34 2.14 -0.68; Ru -1.35 0.00 -2.28; Ru 1.35 0.00 -2.28; Ru 2.80 0.00 0.04; Ru -2.80 0.00 0.04"}}, {"site_under_the_outermost_atoms_Å": 0.7, "the_guest_lies": "beside or over the vacancy, rather than in it", "formation_energy_eV": {"rev-vdW-DF2": -2.12, "RPBE": -1.61, "BEEF-vdW": -1.92, "r²SCAN+rVV10": -2.12, "range": "0.51 eV, 26% of their mean size", "signs": "agree"}, "energy_over_that_at_4.6_Å_eV": {"rev-vdW-DF2": -2.21, "RPBE": -2.14, "BEEF-vdW": -2.04, "r²SCAN+rVV10": -2.37, "range": "0.33 eV, 15% of their mean size", "signs": "agree"}, "in_rev-vdW-DF2": {"move_off_the_site_Å": 1.24, "height_over_the_clean_face's_outermost_atoms_Å": 0.56, "nearest_neighbours_Å": {"Ru": [2.56, 2.56, 2.56, 2.57, 3.01, 3.02]}, "bader_charge_e": -0.14, "largest_move_of_a_film_atom_Å": 0.05, "it_and_its_neighbours_Å": "As 0.00 0.00 0.56; Ru -1.34 -2.10 -0.03; Ru -1.34 2.10 -0.03; Ru 1.35 2.10 -0.03; Ru 1.35 -2.10 -0.03; Ru -2.74 0.00 -0.69; Ru 2.74 0.00 -0.70"}}, {"site_under_the_outermost_atoms_Å": 3.0, "the_guest_lies": "in the site", "formation_energy_eV": {"rev-vdW-DF2": 0.31, "RPBE": 0.73, "BEEF-vdW": 0.31, "r²SCAN+rVV10": 0.48, "range": "0.42 eV, 92% of their mean size", "signs": "agree"}, "energy_over_that_at_4.6_Å_eV": {"rev-vdW-DF2": 0.22, "RPBE": 0.21, "BEEF-vdW": 0.19, "r²SCAN+rVV10": 0.23, "range": "0.04 eV, 19% of their mean size", "signs": "agree"}, "in_rev-vdW-DF2": {"move_off_the_site_Å": 0.06, "height_over_the_clean_face's_outermost_atoms_Å": -3.07, "nearest_neighbours_Å": {"Ru": [2.65, 2.65, 2.68, 2.68, 2.68, 2.68, 2.69, 2.69, 2.75, 2.75, 2.77, 2.77]}, "bader_charge_e": 0.0, "largest_move_of_a_film_atom_Å": 0.04, "it_and_its_neighbours_Å": "As 0.00 0.00 -3.07; Ru 0.00 -2.16 -4.60; Ru 0.00 2.16 -4.60; Ru 1.35 -2.15 -2.22; Ru 1.35 2.15 -2.22; Ru -1.35 2.15 -2.22; Ru -1.35 -2.15 -2.22; Ru -1.38 0.00 -5.38; Ru 1.38 0.00 -5.38; Ru -2.75 0.00 -3.00; Ru 2.75 0.00 -3.00; Ru 1.34 0.00 -0.64; Ru -1.34 0.00 -0.64"}}, {"site_under_the_outermost_atoms_Å": 4.6, "the_guest_lies": "in the site", "formation_energy_eV": {"rev-vdW-DF2": 0.09, "RPBE": 0.53, "BEEF-vdW": 0.12, "r²SCAN+rVV10": 0.24, "range": "0.44 eV, 180% of their mean size", "signs": "agree"}, "in_rev-vdW-DF2": {"move_off_the_site_Å": 0.01, "height_over_the_clean_face's_outermost_atoms_Å": -4.6, "nearest_neighbours_Å": {"Ru": [2.66, 2.66, 2.66, 2.66, 2.7, 2.7, 2.74, 2.74, 2.76, 2.76, 2.76, 2.76]}, "bader_charge_e": -0.05, "largest_move_of_a_film_atom_Å": 0.05, "it_and_its_neighbours_Å": "As 0.00 0.00 -4.60; Ru 1.36 2.15 -5.36; Ru 1.36 -2.15 -5.36; Ru -1.36 2.15 -5.36; Ru -1.36 -2.15 -5.36; Ru 0.00 2.16 -2.98; Ru 0.00 -2.16 -2.98; Ru -1.36 0.00 -6.99; Ru 1.36 0.00 -6.99; Ru 2.76 0.00 -4.58; Ru -2.76 0.00 -4.58; Ru 1.37 0.00 -2.21; Ru -1.38 0.00 -2.21"}}], "run_times": ["rev-vdW-DF2 single points on a crystal at several volumes in VASP (2 atoms): 370 s on 16 vCPUs (AMD EPYC).", "RPBE single points on a crystal at several volumes in VASP (2 atoms): 45 s on 16 vCPUs (AMD EPYC).", "BEEF-vdW single points on a crystal at several volumes in VASP (2 atoms): 384 s on 16 vCPUs (AMD EPYC).", "r²SCAN+rVV10 single points on a crystal at several volumes in VASP (2 atoms): 132 s on 16 vCPUs (AMD EPYC).", "a search with the learned potential PET-MAD, 5 runs (60 atoms): 41 to 69 s each on 16 vCPUs (AMD EPYC).", "rev-vdW-DF2 relaxation of a slab in VASP, with the learned potential PET-MAD choosing the steps, 6 runs (60 atoms): 1,013 to 1,773 s each on 16 vCPUs (AMD EPYC, Intel Xeon).", "rev-vdW-DF2 single point on a slab in VASP, with Bader's charges by critic2, 5 runs (60 atoms): 665 to 1,452 s each on 16 vCPUs (AMD EPYC, Intel Xeon).", "RPBE, BEEF-vdW and r²SCAN+rVV10 single points on a slab in VASP, 5 runs (60 atoms): 2,669 to 4,051 s each on 16 vCPUs (AMD EPYC, Intel Xeon).", "rev-vdW-DF2 test for spin in VASP, 5 runs (60 atoms): 1,815 to 10,534 s each on 16 vCPUs (AMD EPYC, Intel Xeon).", "rev-vdW-DF2 relaxation of a molecule, and its single points in four functionals, in VASP, 2 runs (2 to 4 atoms): 132 to 254 s each on 16 vCPUs (AMD EPYC)."]}